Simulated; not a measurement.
{"formula": "Pd6AuAs", "space_group": "C2/m", "property": "orbital make-up of the electronic states", "method": {"name": "r²SCAN, with Löwdin's projections of the states", "program": "our DFT code", "known_error": "In our tests on 61 crystals, our DFT code and VASP agreed within 0.05 eV on a centre and 1 point on a share nine times in ten, but another choice of orbitals often changes a share by 10 to 60% of itself, and typically moves a centre by 0.1 eV, or by 0.3 for an early metal's d and 0.7 for a metal's p."}, "notes": ["Our DFT code projects the states on free atoms' orbitals, made orthogonal by Löwdin's method, and our own script averages over energy, so counts and shares are approximate.", "A shell's centre is the mean energy of the middle 80% of its filled states, over all its element's atoms, and its marks are the means around their 10% and 90% points. Its count includes its share of the bonds, so a formally empty shell has one too.", "Energies are from the Fermi level, and states are counted down to −12 eV, or −17 for As 4s and As 4p. A shell may have gaps between its marks, so its centre is a mean and needn't be a level. Weight in a distant band can pull a mark far out, and the centre too.", "Densities of states are of both spins, and are converged to about 5%, except beside narrow peaks and in dips. Those at the Fermi level are averaged over about 0.1 eV, so beside a steep edge they take in its tail.", "The rest of the states lies in shells that aren't named, such as most elements' outer s, or in no orbital, as between the atoms. Most metals' empty p shells aren't projected on, so their neighbours' counts and shares take in part of that weight.", "These states are calculated without spin–orbit coupling, which would split Au 5d."], "structure": {"cell": {"a": 9.042, "b": 4.267, "c": 6.902, "beta": 112.21}, "sites": [["Pd", "4i", 0.219, 0, 0.3802], ["Pd", "4i", 0.2472, 0, 0.8572], ["Pd", "4i", 0.4828, 0, 0.2745], ["Au", "2a", 0, 0, 0], ["As", "2c", 0, 0, 0.5]], "relaxed_in": "r²SCAN", "starting_structure": "a calculated one from the Alexandria database"}, "values": {"filled_shells": {"Pd 4d": {"electrons_per_atom": 9.3, "centre_eV": -2.54, "lower_mark_eV": -4.9, "upper_mark_eV": -0.7}, "Au 5d": {"electrons_per_atom": 9.7, "centre_eV": -4.06, "lower_mark_eV": -5.3, "upper_mark_eV": -1.5}, "As 4s": {"electrons_per_atom": 1.6, "centre_eV": -11.99, "lower_mark_eV": -12.7, "upper_mark_eV": -4.0}, "As 4p": {"electrons_per_atom": 3.2, "centre_eV": -5.12, "lower_mark_eV": -6.5, "upper_mark_eV": -1.6}}, "states_at_the_fermi_level_per_eV_per_atom": 0.53, "mean_states_per_eV_per_atom_in_ranges_from_the_fermi_level": {"−1.5 to 0 eV": 1.52, "−0.3 to 0 eV": 0.68, "0 to 0.3 eV": 0.44, "0 to 1.5 eV": 0.38}, "shares_at_the_fermi_level_percent": {"Pd 4d": 69, "As 4p": 9, "Au 5d": 3, "As 4s": 3, "the rest": 16}, "states_at_the_fermi_level_per_eV_per_atom_of_its_element": {"Pd 4d": 0.49, "Au 5d": 0.14, "As 4s": 0.11, "As 4p": 0.36}}, "ground_state": {"method": "r²SCAN", "program": "our DFT code", "energy_above_hull_meV_per_atom": 50, "magnetic_order": "none"}, "notes_on_the_results": {"notes": ["Within 1.5 eV of the Fermi level the density of states, per eV and atom and averaged over about 0.1 eV, is highest (2.16) at −1.25 eV. Within 1.5 eV of the Fermi level it is lowest (0.30) at the upper end of that range."]}, "run_times": {"this_property": ["Our DFT code, r²SCAN single point with density of states (8 atoms, 486 k-points, 3,179-point k-mesh for the density of states): 36 s on 16 vCPUs (AMD EPYC)."]}}